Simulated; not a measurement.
{"formula": "Bi12FeO20", "space_group": "I222", "property": "lattice thermal conductivity", "of": {"temperature_K": 600}, "method": {"name": "the phonons' Boltzmann equation with three-phonon, four-phonon and isotope scattering but none by spins, and wave-like tunnelling between branches, on forces from r²SCAN+U", "program": "The DFT code, phono3py 4.13 and FourPhonon 1.3, with our own scripts for the force constants", "known_error": "In our tests near 300 K, some in PBEsol, crystals that were too anharmonic for this method or had imaginary modes came out at 0.3 to 4 times the measured value."}, "notes": ["The crystal is taken as perfectly ordered, and any mixing of its elements on one kind of site, as in a solid solution, would usually lower the conductivity, and greatly if their masses differ widely.", "The forces are those of the ferromagnetic state that was calculated, at 0 K. Heat that the spins carry is left out, and so is their scattering of phonons. That scattering would lower the lattice's part, above all where the spins are disordered. In our test at 300 K, MnF₂, MnO and MnTe, and NiO and Fe₂O₃ with a U, came out at 0.7 to 1.4 times their measured conductivities, but Cr₂O₃ at 3.4 times.", "An element's sites are numbered in the order in which the structure lists them.", "Wavevectors q are in the reciprocal axes of the conventional cell.", "The vibrations are calculated without spin–orbit coupling, which can shift them with such heavy atoms.", "The remaining notes are on the crystal's structure and ground state.", "In our tests on oxides, the gap in r²SCAN with a U missed measured ones by 0.5 eV on average, and was about as often too wide as too narrow.", "r²SCAN+U can choose the wrong magnetic order, or give one to a crystal that really has none.", "With a U, an order of the d orbitals can distort a crystal far more than it really does."], "caution": "Some of these results are doubtful; see the notes after them.", "values": {"conductivity_W_per_m_K": null}, "structure": {"cell": {"a": 10.168, "b": 10.181, "c": 10.26}, "sites": [["Bi", "8k", 0.0177, 0.1761, 0.6811], ["Bi", "8k", 0.1752, 0.3183, 0.9825], ["Bi", "8k", 0.1805, 0.4829, 0.322], ["Fe", "2a", 0, 0, 0], ["O", "8k", 0.0112, 0.3688, 0.2558], ["O", "8k", 0.0864, 0.1103, 0.1078], ["O", "8k", 0.136, 0.2518, 0.5123], ["O", "8k", 0.1959, 0.1969, 0.8031], ["O", "8k", 0.2469, 0.4894, 0.8675]], "relaxed_in": "r²SCAN+U (U = 2.5 eV on Fe)", "starting_structure": "a guess, made by putting other elements into another crystal's structure, and relaxing or resizing it with learned potentials"}, "ground_state": {"method": "r²SCAN+U", "program": "dft", "energy_above_hull_meV_per_atom": 18, "magnetic_order": "ferromagnetic", "kind_of_order_is_decided_in_this_method": false}, "notes_on_the_results": {"notes": ["The conductivity isn't settled, since at 600 K the calculated widths of its phonons are on average 17.7% of their frequencies, counting none as over 100%, and we trust this perturbation theory only up to 8%. Without four-phonon scattering, whose calculated rates are unsure once they are so high, the mean width would be 11.5%. The fitted force constants give no imaginary phonon.", "The solution itself came to 0.80 W/(m K), as a mean over directions. That and the figures below may be far off, and count as no values. In our tests, crystals that were too anharmonic mostly came out at 0.4 to 0.9 times their measured conductivities, but CuI at 4 times. The force constants were fitted to the forces in 70 randomly displaced supercells, with Born charges found by perturbation theory with PBEsol+U, on the crystal as relaxed in that, with a U of 3.5 eV on Fe.", "By direction, the solution came to 0.76 W/(m K) along a, 0.80 along b and 0.83 along c.", "The heat capacity is 2.45 MJ/(m³ K). In displacements as large as classical thermal motion's, the cubic forces are 23% of the harmonic ones. The strongest bonds set that figure, which says little of a loosely held atom. Over all the modes, most of which carry little heat, the phonons' widths are on average 17.7% of their frequencies, and would be 11.5% without four-phonon scattering. Four-phonon collisions make 37% of the scattering of those that carry the heat.", "Half of the heat is carried by phonons below 29 cm⁻¹, and nine tenths below 342, in a spectrum that reaches 647 and whose widest gap runs from 388 to 435. Half is carried by free paths of over 2.7 nm, in modes that hold 0.53% of the heat capacity. Half is carried by phonons that are faster than 1.5 km/s, and half by those that live longer than 1.7 ps. These medians follow whichever modes still carry the heat, so more scattering can raise them.", "By frequency, in steps of 100 cm⁻¹ from zero, the shares of the heat are 73, 7, 6, 5, 2 and 4%, with 2% above 600. By branch, counted from the lowest at each wavevector, the first 6 carry 15, 28, 18, 1, 1 and 0%, and the other 93 together 37%.", "These are the 8 modes with the largest shares of the heat on this mesh of 250 wavevectors, each with its number of equivalent wavevectors, its frequency, speed and lifetime, and their joint share: branch 3 at q = (1/5, 0, 0), ×2, 22 cm⁻¹, 3.2 km/s, 3.9 ps, 3.5%; branch 3 at q = (1/5, 1/5, 0), ×4, 29 cm⁻¹, 2.8 km/s, 2.8 ps, 3.3%; branch 2 at q = (1/5, 0, 1/5), ×4, 19 cm⁻¹, 1.9 km/s, 5.7 ps, 3.2%; branch 2 at q = (1/5, 0, 0), ×2, 12 cm⁻¹, 1.7 km/s, 11 ps, 2.9%; branch 2 at q = (1/5, 1/5, 1/5), ×8, 22 cm⁻¹, 1.7 km/s, 3.3 ps, 2.7%; branch 2 at q = (1/5, 1/5, 0), ×4, 20 cm⁻¹, 2.0 km/s, 4.4 ps, 2.7%; branch 2 at q = (0, 0, 1/5), ×2, 11 cm⁻¹, 1.6 km/s, 12 ps, 2.7%; branch 2 at q = (0, 1/5, 1/5), ×4, 20 cm⁻¹, 2.0 km/s, 4.0 ps, 2.5%. The modes nearest Γ also stand for the longer waves that the mesh misses, so their shares, and those of the lowest frequencies, depend on the mesh. The four-phonon rates are sampled at random, so the lifetime and share of a mode that is scattered mostly that way can be far off.", "It would be 12% higher without four-phonon scattering, the same with one isotope of each element, and the same by relaxation times. Tunnelling between modes gives 84% of it, or 0.67 W/(m K), which is left out of the shares of the heat above. Our own correction for the longest sound waves, which phono3py's mesh samples poorly, gives 3% of the conductivity. In grains of 100 nm, whose walls scatter every phonon, it is 0.79 W/(m K), or 99% as much. Of the heat in those grains, tunnelling aside, half is carried below 29 cm⁻¹ and nine tenths below 349, and the lowest three branches carry 59%. With the bulk crystal's tunnelling, the conductivity within such a grain is 0.75 W/(m K) along a, 0.80 along b and 0.82 along c. Tunnelling isn't calculated again for the mean values without four-phonon scattering, with one isotope of each element and in grains, but is held at 0.67 W/(m K).", "By the fitted force constants, the lowest optical mode at Γ is 38 cm⁻¹, with 93% of its kinetic energy on Bi (46% on Bi2 and 30% on Bi1); and the lowest mode of the waves that double the cell, at the zone-boundary point q = (0, 0, 1), is 23 cm⁻¹, with 93% of its kinetic energy on Bi (57% on Bi1 and 25% on Bi3). Under 40 cm⁻¹ the fit can be off by tens of cm⁻¹, and can hide a weak instability.", "At 600 K its phonons are strongly damped. Heat then also shifts their frequencies, which is left out, and can change the value by a third or more.", "A separate calculation of its harmonic spectrum, by frozen waves, found no imaginary mode at its own wavevectors.", "The remaining notes are on the crystal's structure and ground state.", "The crystal's relaxation began in space group I23 with 33 atoms in the primitive cell, and didn't keep that symmetry.", "The magnetic order is undecided, since the lowest states are too close to rank with confidence. The spins lie 8.8 Å or more apart and hardly couple, so they would be paramagnetic at all but the lowest temperatures.", "The gap depends on the order: in r²SCAN+U and on the same k-points, another state, with opposed spins and no net moment, has a gap that is 0.06 eV wider.", "The ground state's band edges weren't searched for again with spin–orbit coupling, so its gap with that may be too wide."]}, "run_times": {"this_property": ["Drawing of randomly displaced supercells: 5 s on 4 vCPUs (AMD EPYC).", "r²SCAN+U single point, 74 runs (spin-polarised): from 41 s (132 atoms, 2 k-points) to 14 min (165 atoms, 12 k-points) on 16 vCPUs (AMD EPYC), summing to 3.1 h.", "PBEsol+U single point, 2 runs (33 atoms, 3×3×3 k-mesh, spin-polarised): 50 to 63 s each on 4 vCPUs (AMD EPYC).", "PBEsol+U single point, 2 runs (33 atoms, spin-polarised): 35 s (72 k-points) and 56 s (128 k-points) on 16 vCPUs (AMD EPYC).", "PBEsol+U search for the lowest filling of the orbitals (33 atoms, 4 k-points, spin-polarised, light settings): 25 s on 4 vCPUs (AMD EPYC).", "PBEsol+U relaxation (33 atoms, 32 k-points, spin-polarised, 7 steps): 52 s on 16 vCPUs (AMD EPYC).", "PBEsol+U single point with band energies, 3 runs (33 atoms, 72 k-points, spin-polarised): from 39 s (bands at 13 k-points) to 78 s (bands at 51 k-points) on 16 vCPUs (AMD EPYC), summing to 2.9 min.", "PBEsol+U DFPT permittivity and Born charges with their ground state (33 atoms, 72 k-points, 192-point k-mesh for the field's response in a reduced basis, spin-polarised): 24 min on 32 vCPUs (AMD EPYC).", "phono3py and FourPhonon, phonon Boltzmann transport with three-phonon scattering and randomly sampled four-phonon processes, after a fit of force constants to given forces (33 atoms, 250 three-phonon q-points): 14 min on 16 vCPUs (Intel Xeon).", "Together these used 68 vCPU-hours."]}}